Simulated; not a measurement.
{"formula": "In2RhS4", "space_group": "Imma", "property": "band gap", "method": {"name": "HSE06, without phonons or spin–orbit coupling, but for the values that name the coupling", "program": "dft", "known_error": "In our tests HSE06 closed several narrow gaps, of up to 0.3 eV, and an optical one of 0.75 eV. A zero can also be false where the real crystal has a lower symmetry."}, "notes": ["The calculation keeps the crystal's symmetry, so it could miss a gap that needs orbitals or charges to order, or atoms to pair."], "structure": {"cell": {"a": 7.461, "b": 7.73, "c": 10.341}, "sites": [["In", "4a", 0, 0, 0], ["In", "4e", 0, 0.25, 0.638], ["Rh", "4c", 0.25, 0.25, 0.25], ["S", "8h", 0, 0.0483, 0.2485], ["S", "8i", 0.2376, 0.25, 0.0184]], "relaxed_in": "r²SCAN", "starting_structure": "a calculated one from the Alexandria database"}, "values": {"band_gap_eV": 0.0, "band_gap_with_spin_orbit_eV": 0.0}, "ground_state": {"method": "r²SCAN", "program": "dft", "energy_above_hull_meV_per_atom": 45, "band_gap_eV": 0.0, "magnetic_order": "none"}, "notes_on_the_results": {"notes": ["When HSE06 is made self-consistent with spin–orbit coupling, there is still no gap."]}, "run_times": {"this_property": ["HSE06 single point with band energies (14 atoms, 4×4×4 k-mesh, bands at 5 k-points): 2.3 min on 16 vCPUs (AMD EPYC).", "HSE06 single point (14 atoms, 4×4×4 k-mesh): 1.8 min on 16 vCPUs (AMD EPYC).", "r²SCAN+SOC single point with band energies (14 atoms, 108 k-points, with a search for the band edges over many further k-points): 20 s on 16 vCPUs (AMD EPYC).", "HSE06+SOC single point (14 atoms, 4×4×4 k-mesh): 17 min on 16 vCPUs (AMD EPYC).", "Together these used 5.7 vCPU-hours."]}}